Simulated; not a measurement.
{"formula": "HfZrCu2Ga2", "space_group": "P-6m2", "property": "optical response and colour of a metal", "method": {"name": "r²SCAN", "program": "dft", "known_error": "In our tests on 21 metals, its reflectance near 633 nm missed the measured one by 4 percentage points in the median, but by 19 to 28 in copper, TiN and AuAl₂, and in an earlier test by 38 in VN."}, "notes": ["The spectrum is that of independent particles, without local fields or spin–orbit coupling. The free electrons' damping isn't calculated, but taken as 0.1 eV. The transitions between bands are smeared by 0.1 eV, and their lifetimes, which would smooth peaks and dips, are left out.", "A reflectance is a flat surface's at normal incidence, and the colour is that of its mirror reflection in daylight. They and ε are means over polarisations. The film is free-standing and has that mean ε, and the sunlight is AM1.5G. The sphere is far smaller than the wavelength, and a value for a range is a mean over photon energy.", "r²SCAN puts the filled d bands of Cu too high, so any transitions from them begin too low, in a true metal by some tenths of an eV.", "The lowest plasmon is taken as the first energy at which ε₁ rises through zero with an ε₂ under 2, or under 5 if that zero is sharp. The strongest peak of energy loss can lie far higher. Over 8 eV ε₁ often grazes zero, so the plasmon can be many eV wide, and another zero could have counted. Its energy hasn't been tested against measurement."], "caution": "The crystal's structure or ground state is in some doubt; see the notes after the results.", "structure": {"cell": {"a": 4.162, "c": 6.504}, "sites": [["Hf", "1a", 0, 0, 0], ["Zr", "1b", 0, 0, 0.5], ["Cu", "2h", "1/3", "2/3", 0.2887], ["Ga", "2i", "2/3", "1/3", 0.2261]], "relaxed_in": "r²SCAN", "starting_structure": "a calculated one from the Open Quantum Materials Database"}, "values": {"unscreened_plasma_energy_of_free_electrons_eV": 2.71, "least_unscreened_plasma_energy_over_polarisations_eV": 2.03, "polarisation_of_plasmon_and_onset": "across c", "lowest_plasmon_eV": 14.19, "interband_onset_eV": null, "reflectance_percent": {"450 nm": 43, "550 nm": 48, "633 nm": 52, "650 nm": 53}, "permittivity_at_633_nm": {"ε1": 0.81, "ε2": 19}, "interband_ε2": {"0.5 eV": 29, "0.75 eV": 37, "1 eV": 21, "1.25 eV": 28, "1.5 eV": 35, "2 eV": 18, "3 eV": 13, "5 eV": 11}, "colour_CIELAB": {"L*": 75, "a*": 1, "b*": 6, "C*": 6}, "sunlight_absorbed_by_an_opaque_piece_percent": 47, "daylight_through_a_10_nm_film_percent": 28, "width_of_hyperbolic_range_eV": 0.0, "absorption_of_a_small_sphere_in_water_um2_per_um3": {"400 to 700 nm": 15, "700 to 1350 nm": 4.5}, "mean_interband_ε2_from_800_to_2500_nm": 32}, "ground_state": {"method": "r²SCAN", "program": "dft", "energy_above_hull_meV_per_atom": 19, "magnetic_order": "none"}, "notes_on_the_results": {"notes": ["The free electrons' plasma energy is 2.71 eV (3.0 across c and 2.0 along c). The plasmon is given for light polarised across c, where the crystal conducts best. That polarisation's ε₁ first rises through zero at 0.38 eV, but with an ε₂ of 22 that is too damped to count as a plasmon. The lowest zero that is sharp, or has little loss, is the plasmon at 14.19 eV.", "Up to 8 eV, the mean ε₂ of the transitions between bands has local peaks of 50 at 0.6 eV, 39 at 1.4 eV and 15 at 4.4 eV. For light polarised across c, the ε₂ of the transitions between bands is already over 1 at 0.3 eV, the lowest energy that is looked at, so no onset is given. A clear window, in which it stays under 1 just above the plasmon, is looked for only where the plasmon lies under 5 eV.", "At 633 nm, by axis, ε is 4.5 + 17i across c and −6.5 + 22i along c. Depending on the polarisation, it reflects 48% across c and 61% along c, a contrast of 13 points.", "The absorption of a small sphere of it in water has no strong, clear peak between 0.5 and 5 eV, but rises to 49 μm² per μm³ by 5 eV. The sphere's plasmon needs ε₁ near −3.5 and a small ε₂.", "From 1.48 eV to 2.92 eV, ε₁ is negative for one polarisation and positive for another, and that is the widest of several such stretches. But to count as hyperbolic it has to be larger in size than ε₂ in both, and no such range is 0.05 eV wide. Within that stretch it comes nearest at 1.63 eV, where ε is 6.0 + 20i across c and −12 + 42i along c.", "The remaining notes are on the crystal's structure and ground state.", "The crystal lies 19 meV per atom above another structure of this formula, one from OQMD in space group P-6m2 too but with its atoms arranged differently."]}, "run_times": {"this_property": ["r²SCAN single point with independent-particle optics (6 atoms, 847 k-points, 92 bands, k·p interpolation between the k-points): 92 s on 4 vCPUs (Intel Xeon)."]}}